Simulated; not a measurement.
{"formula": "Na3NpV2S6", "space_group": "C2/m", "property": "orbital make-up of the electronic states", "method": {"name": "r²SCAN, with Löwdin's projections of the states", "program": "our DFT code", "known_error": "In our tests on 61 crystals, our DFT code and VASP agreed within 0.05 eV on a centre and 1 point on a share nine times in ten, but another choice of orbitals often changes a share by 10 to 60% of itself, and typically moves a centre by 0.1 eV, or by 0.3 for an early metal's d and 0.7 for a metal's p."}, "notes": ["Our DFT code projects the states on free atoms' orbitals, made orthogonal by Löwdin's method, and our own script averages over energy, so counts and shares are approximate.", "A shell's centre is the mean energy of the middle 80% of its filled states, over all its element's atoms, and its marks are the means around their 10% and 90% points. Its count includes its share of the bonds, so a formally empty shell has one too.", "In reality the 5f states of Np are much changed by spin–orbit coupling and by correlation, which are left out, so their figures are only a rough guide.", "The shares of the highest filled and the lowest empty state are means over any states that are degenerate with them. Those within 0.3 eV can differ, since a flatter band nearby can outweigh that state.", "The rest of the states lies in shells that aren't named, such as most elements' outer s, or in no orbital, as between the atoms. Most metals' empty p shells aren't projected on, so their neighbours' counts and shares take in part of that weight.", "The d shell of Np is wide enough to take in part of the neighbours' states, so its weight in the filled states can be too high.", "The remaining notes are on the crystal's structure and ground state.", "A partly filled 5f shell has several states in r²SCAN, and a calculation can end in one that is up to 0.1 eV per atom above the lowest, with another gap and another ranking of the magnetic orders.", "The ground state's moments on neptunium are the spins alone, without the orbital moments that spin–orbit coupling brings. The real moments on neptunium, and their order, may be quite different, or they may vanish.", "r²SCAN puts the filled 5f levels of neptunium too high and the empty ones too low, so the real gap may be much wider than r²SCAN's.", "r²SCAN can choose the wrong magnetic order, or give one to a crystal that really has none."], "caution": "The crystal's structure or ground state is in some doubt; see the notes after the results.", "values": {"filled_shells": {"Np 6d": {"electrons_per_atom": 2.4, "centre_eV": null, "lower_mark_eV": null, "upper_mark_eV": -2.2}, "Np 5f": {"electrons_per_atom": 4.0, "centre_eV": -0.97, "lower_mark_eV": -2.6, "upper_mark_eV": -0.3}, "V 3d": {"electrons_per_atom": 3.6, "centre_eV": -1.57, "lower_mark_eV": -4.5, "upper_mark_eV": -0.2}, "S 3p": {"electrons_per_atom": 4.8, "centre_eV": -3.1, "lower_mark_eV": -4.6, "upper_mark_eV": -1.8}}, "shares_within_0.3_eV_of_the_valence_band_top_percent": {"V 3d": 68, "Np 5f": 17, "S 3p": 12, "Np 6d": 1, "the rest": 3}, "shares_within_0.3_eV_of_the_conduction_band_bottom_percent": {"V 3d": 80, "S 3p": 12, "Np 5f": 6, "Np 6d": 1, "the rest": 2}, "shares_of_the_highest_filled_state_percent": {"V 3d": 58, "Np 5f": 22, "S 3p": 19, "the rest": 1}, "shares_of_the_lowest_empty_state_percent": {"V 3d": 82, "S 3p": 11, "Np 5f": 4, "the rest": 2}, "other_spins_edge_below_the_valence_band_top_eV": 1.27, "other_spins_edge_above_the_conduction_band_bottom_eV": 1.09, "top_and_bottom_have_opposite_spins": false}, "structure": {"cell": {"a": 6.403, "b": 11.21, "c": 6.959, "beta": 108.06}, "sites": [["Na", "2a", 0, 0, 0], ["Na", "4g", 0, 0.3372, 0], ["Np", "2d", 0, 0.5, 0.5], ["V", "4h", 0, 0.1716, 0.5], ["S", "4i", 0.2161, 0, 0.7119], ["S", "8j", 0.2502, 0.3237, 0.7165]], "relaxed_in": "r²SCAN", "starting_structure": "a calculated one from the Alexandria database"}, "ground_state": {"method": "r²SCAN", "program": "our DFT code", "energy_above_hull_meV_per_atom": 0, "magnetic_order": "ferromagnetic"}, "notes_on_the_results": {"notes": ["Part of Np 6d lies far down, among the s bands, which pull its lower mark down to −13.0 eV, and can pull its centre too, which comes out at −5.30 eV, so neither is given as a value.", "Energies are from the valence-band top, and states are counted down to −12 eV, or −17 for Np 6d, V 3d and S 3p. A shell may have gaps between its marks, so its centre is a mean and needn't be a level. Weight in a distant band can pull a mark far out, and the centre too.", "The remaining notes are on the crystal's structure and ground state.", "A distortion to a lower symmetry shifts atoms by up to 0.10 Å, which is averaged out in the structure that is given."]}, "run_times": {"this_property": ["Our DFT code, r²SCAN single point with density of states (48 atoms, 48 k-points, 245-point k-mesh for the density of states, spin-polarised): 12 min on 16 vCPUs (Intel Xeon)."]}}